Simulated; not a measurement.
{"formula": "CeMgPd", "space_group": "P-62m", "property": "orbital make-up of the electronic states", "method": {"name": "r²SCAN, with Löwdin's projections of the states", "program": "our DFT code", "known_error": "In our tests on 61 crystals, our DFT code and VASP agreed within 0.05 eV on a centre and 1 point on a share nine times in ten, but another choice of orbitals often changes a share by 10 to 60% of itself, and typically moves a centre by 0.1 eV, or by 0.3 for an early metal's d and 0.7 for a metal's p."}, "notes": ["Our DFT code projects the states on free atoms' orbitals, made orthogonal by Löwdin's method, and our own script averages over energy, so counts and shares are approximate.", "A shell's centre is the mean energy of the middle 80% of its filled states, over all its element's atoms, and its marks are the means around their 10% and 90% points. Its count includes its share of the bonds, so a formally empty shell has one too.", "Energies are from the Fermi level, and states are counted down to −12 eV, or −17 for Ce 5d. A shell may have gaps between its marks, so its centre is a mean and needn't be a level. Weight in a distant band can pull a mark far out, and the centre too.", "Densities of states are of both spins, and are converged to about 5%, except beside narrow peaks and in dips. Those at the Fermi level are averaged over about 0.1 eV, so beside a steep edge they take in its tail.", "The rest of the states lies in shells that aren't named, such as most elements' outer s, or in no orbital, as between the atoms. Most metals' empty p shells aren't projected on, so their neighbours' counts and shares take in part of that weight.", "The d shell of Ce is wide enough to take in part of the neighbours' states, so its weight in the filled states and at the Fermi level can be too high.", "These states are calculated without spin–orbit coupling, which would split Ce 4f.", "The remaining notes are on the crystal's structure and ground state.", "r²SCAN leaves the 4f electron of trivalent Ce at the Fermi level, which can make an insulator a metal. A partly filled 4f shell has several states in r²SCAN, and a calculation can end in one that is up to 0.1 eV per atom above the lowest.", "r²SCAN can give a metal moments that are too large, or that the real one lacks, and can choose the wrong order."], "caution": "The crystal's structure or ground state is in some doubt; see the notes after the results.", "structure": {"cell": {"a": 7.712, "c": 4.069}, "sites": [["Ce", "3f", 0.4179, 0, 0], ["Mg", "3g", 0.7646, 0, 0.5], ["Pd", "1a", 0, 0, 0], ["Pd", "2d", "1/3", "2/3", 0.5]], "relaxed_in": "r²SCAN", "starting_structure": "a measured one from the Crystallography Open Database"}, "values": {"filled_shells": {"Ce 5d": {"electrons_per_atom": 2.4, "centre_eV": -1.94, "lower_mark_eV": -4.0, "upper_mark_eV": -0.2}, "Ce 4f": {"electrons_per_atom": 1.2, "centre_eV": -0.31, "lower_mark_eV": -1.5, "upper_mark_eV": -0.1}, "Pd 4d": {"electrons_per_atom": 9.4, "centre_eV": -3.4, "lower_mark_eV": -4.0, "upper_mark_eV": -2.9}}, "states_at_the_fermi_level_per_eV_per_atom": 0.94, "mean_states_per_eV_per_atom_in_ranges_from_the_fermi_level": {"−1.5 to 0 eV": 0.73, "−0.3 to 0 eV": 1.23, "0 to 0.3 eV": 0.91, "0 to 1.5 eV": 1.8}, "shares_at_the_fermi_level_percent": {"Ce 5d": 45, "Ce 4f": 26, "Pd 4d": 4, "the rest": 25}, "states_at_the_fermi_level_per_eV_per_atom_of_its_element": {"Ce 5d": 1.26, "Ce 4f": 0.73, "Pd 4d": 0.11}}, "ground_state": {"method": "r²SCAN", "program": "our DFT code", "energy_above_hull_meV_per_atom": 0, "magnetic_order": "ferromagnetic", "kind_of_order_is_decided_in_this_method": false}, "notes_on_the_results": {"notes": ["Within 1.5 eV of the Fermi level the density of states, per eV and atom and averaged over about 0.1 eV, is highest (5.67) at the upper end of that range. Within 1.5 eV of the Fermi level it is lowest (0.32) at −0.85 eV.", "The remaining notes are on the crystal's structure and ground state.", "The magnetic order is undecided, since the runs disagree on how the lowest states rank.", "The magnetic order is in doubt, since the runs that ranked the orders may have filled the orbitals differently.", "An earlier run with moments ended about 33 meV per atom below the ground state that is given, in a state of the electrons that the final runs didn't find again. So the crystal's energy is probably too high by about that, and the differences between its magnetic orders are in doubt."]}, "run_times": {"this_property": ["Our DFT code, r²SCAN single point with density of states (9 atoms, 324 k-points, 1,600-point k-mesh for the density of states, spin-polarised): 78 s on 16 vCPUs (AMD EPYC)."]}}